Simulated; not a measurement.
{"formula": "LiBr", "space_group": "Fm-3m", "property": "a structure, formation energy and energy above competing phases from up to four learned potentials", "method": {"name": "a look by learned potentials, starting from the crystal as relaxed in r²SCAN", "program": "UPET 0.3.1; MACE 0.3.16; ASE 3.30", "run_in": "the learned potential PET-MAD", "as_run": ["Learned potentials relaxed the crystal again, with its symmetry kept, so the structure and all values here come from their relaxations and not from DFT's. They give no moments and no gap. This is PET-MAD's structure."], "in_general": "Up to four learned potentials, and not DFT, relax the crystal, its elements and its likeliest competing phases: PET-MAD 1.6 and PET-OMATPES, which learned r²SCAN, and PET-OMat and MACE-MPA-0, which learned PBE. The first that suits it gives the values. None has dispersion or tells magnetic orders apart. For nine in ten dense, nonmagnetic crystals, volume was within 1% of r²SCAN's, and energy above competing phases within 25 meV per atom. ASE relaxes each structure, and our own scripts compare their energies. A gas is taken as a solid, with a fixed correction to r²SCAN's gas in the potentials that learned that functional."}, "notes": ["potential | learned from | space group | volume (Å³ per atom) | formation energy (eV per atom) | height above the lowest mixture (meV per atom) | height above the formula's lowest other listed structure (meV per atom)", "Fixed settings of the potentials' relaxations of a crystal and its competing phases, unless a run says otherwise: BFGS moves the atoms and the cell together, in steps of up to 0.15 Å, until the forces are under 0.003 eV/Å or ten energies in a row lie within 0.04 meV per atom. It stops after 300 steps, or fewer in a cell of over 20 atoms, and has then settled only if its energy moved by under 2 meV per atom in the last fifth of those steps."], "values": {"volume_in_a_learned_potential_at_its_own_relaxed_structure_in_Å³_per_atom": 20.45, "formation_energy_in_a_learned_potential_at_its_own_relaxed_structures_in_eV_per_atom": -1.742, "energy_above_competing_phases_in_a_learned_potential_at_its_own_relaxed_structures_in_meV_per_atom": -921}, "structure": {"cell": {"a": 5.481}, "sites": [["Li", "4a", 0, 0, 0], ["Br", "4b", 0.5, 0.5, 0.5]], "relaxed_in": "r²SCAN", "starting_structure": "a measured one from the Crystallography Open Database"}, "notes_on_the_results": {"notes": ["Learned potentials relaxed the crystal again, with its symmetry kept, so the structure and all values here come from their relaxations and not from DFT's. They give no moments and no gap. This is PET-MAD's structure.", "Relaxed LiBr: space group Fm-3m, 2 atoms in the primitive cell, 20.45 Å³ per atom, 3.53 g/cm³", "{\"group\": \"Fm-3m\", \"cell\": {\"a\": 5.469}, \"sites\": [[\"Li\", \"4a\", 0, 0, 0], [\"Br\", \"4b\", 0.5, 0.5, 0.5]]}", "Neighbours: Li has 6 Br at 2.73 Å [LiBr₆ octahedron]. Br has 6 Li at 2.73 Å. The shortest Li–Li distance is 3.87 Å.", "PET-MAD | r²SCAN | Fm-3m | 20.45 | −1.742 | −921 | 1", "PET-OMATPES | r²SCAN | Fm-3m | 20.30 | −1.757 | −925 | 9", "PET-OMat | PBE | Fm-3m | 20.89 | −1.553 | −784 | 29", "MACE-MPA-0 | PBE | Fm-3m | 21.09 | −1.542 | −782 | 23", "Each potential's energies are on its own scale. It relaxed the elements too, and the listed phases that were likeliest to compete: one compound of another formula and 2 other structures of this formula. In PET-MAD the energy above these competing phases is −921 meV per atom, which is the height above the mixture. The crystal lies within 5 meV per atom of the lowest other listed structure in that potential, which counts as a tie.", "In each potential, the lowest mixture is 75% LiBr₂ (from Alexandria, space group Cmcm) and 25% elemental Li (space group Im-3m), by atoms. In each potential, the formula's lowest other listed structure is LiBr (from the Materials Project, space group P6_3mc).", "Relaxing the crystal took 2 steps in PET-MAD, 2 steps in PET-OMATPES (from PET-MAD's result), 2 steps in PET-OMat and 2 steps in MACE-MPA-0."]}, "run_times": {"this_calculation": ["The learned potentials MACE-MPA-0, PET-MAD, PET-OMat and PET-OMATPES, relaxation in each, 8 runs: from 14 s (2 atoms) to 30 s (6 atoms) on 4 vCPUs, summing to 3.1 min."]}}